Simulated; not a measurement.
{"formula": "MgPd2Au", "space_group": "P4/mmm", "property": "Bader charges", "method": {"name": "r²SCAN, with Bader's analysis of the density", "program": "our DFT code", "known_error": "In our tests on over 100 crystals, our DFT code's and VASP's mean charges of an element differed by 0.01 e in the median, and by about 0.3 e at most, in perchlorates, where our DFT code's match a calculation with all the electrons."}, "notes": ["A Bader charge is not an oxidation state: in a salt it's usually smaller, and in an alloy it also counts how the atoms share the space.", "Our own script averages the atoms' charges, and gives any maximum of the density on a bond between two like atoms of a non-metal or metalloid to those atoms.", "Electrons between the atoms, as in an electride, count as an atom's unless the density has a maximum there.", "The values leave out spin–orbit coupling."], "structure": {"cell": {"a": 4.065, "c": 3.829}, "sites": [["Mg", "1a", 0, 0, 0], ["Pd", "2e", 0, 0.5, 0.5], ["Au", "1c", 0.5, 0.5, 0]], "relaxed_in": "r²SCAN", "starting_structure": "a calculated one from the Open Quantum Materials Database"}, "values": {"mean_charges_e": {"Mg": 1.63, "Pd": -0.49, "Au": -0.65}, "mean_basin_volumes_Å3": {"Mg": 5.5, "Pd": 18.6, "Au": 20.6}}, "ground_state": {"method": "r²SCAN", "program": "our DFT code", "energy_above_hull_meV_per_atom": 0, "magnetic_order": "none"}, "notes_on_the_results": {"notes": ["The remaining notes are on the crystal's structure and ground state.", "The crystal's relaxation began in space group Cmmm with 4 atoms in the primitive cell, and ended within 0.03 Å of the higher symmetry of space group P4/mmm."]}, "run_times": {"this_property": ["Our DFT code, r²SCAN single point with Bader charges (4 atoms, 3,072 k-points): 14 s on 4 vCPUs (AMD EPYC)."]}}